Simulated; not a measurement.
{"formula": "Ca6N2Te3", "space_group": "I4/mmm", "property": "electric field gradients and quadrupole couplings", "method": {"name": "r²SCAN+rVV10", "program": "dft", "known_error": "In our tests on 74 crystals, 83 quadrupole couplings of various elements lay typically 10% from the measured ones, and within 25% four times in five, though small ones can be far off."}, "notes": ["The gradients are for atoms at rest. Vzz is the tensor's principal value of largest size. A coupling is the size of eQVzz/h, for the isotope's tabulated quadrupole moment Q (Stone, IAEA, INDC(NDS)-0833, 2021). A site's number counts its element's sites in the structure's order.", "Spin–orbit coupling is left out, which can move the gradients at and beside Te. In our tests it moved some heavy elements' by next to nothing, and Bi's in Bi₂Se₃ by over half.", "The remaining notes are on the crystal's structure and ground state.", "The gap in r²SCAN+rVV10 is typically 20 to 30% too narrow, by our tests."], "values": {"sites": {"Ca1": {"Vzz_1e21_V_per_m2": -6.55, "asymmetry": 0.0, "isotope": "43Ca", "quadrupole_coupling_size_MHz": 6.46, "highest_NQR_line_MHz": 1.38}, "Ca2": {"Vzz_1e21_V_per_m2": -9.72, "asymmetry": 0.18, "isotope": "43Ca", "quadrupole_coupling_size_MHz": 9.58, "highest_NQR_line_MHz": 2.05}, "N": {"Vzz_1e21_V_per_m2": -0.36, "asymmetry": 0.0, "Vzz_axis": "along c (towards a neighbouring Ca)", "isotope": "14N", "quadrupole_coupling_size_MHz": 0.178, "highest_NQR_line_MHz": 0.133}, "Te1": {"Vzz_1e21_V_per_m2": 10.9, "asymmetry": 0.0}, "Te2": {"Vzz_1e21_V_per_m2": 1.39, "asymmetry": 0.0}}}, "structure": {"cell": {"a": 4.718, "c": 25.267}, "sites": [["Ca", "4e", 0, 0, 0.3098], ["Ca", "8g", 0, 0.5, 0.086], ["N", "4e", 0, 0, 0.3971], ["Te", "2a", 0, 0, 0], ["Te", "4e", 0, 0, 0.1815]], "relaxed_in": "r²SCAN+rVV10", "starting_structure": "a calculated one from the Alexandria database"}, "ground_state": {"method": "r²SCAN+rVV10", "program": "dft", "energy_above_hull_meV_per_atom": 58, "magnetic_order": "none"}, "notes_on_the_results": {"notes": ["By Löwdin's projections, N's p orbital along the axis of Vzz holds 1.47 electrons, and the two across it 1.45 each on average. These counts move charge from anions to cations, so they compare only between sites with like neighbours, and to about 0.03 electron. In our tests an imbalance of under 0.2 electron followed the gradient poorly.", "The remaining notes are on the crystal's structure and ground state.", "The crystal lies 58 meV per atom above another structure of this formula, one from the Materials Project in space group R-3c."]}, "run_times": {"this_property": ["r²SCAN+rVV10 single point with electric field gradients (11 atoms, 128 k-points): 20 s on 4 vCPUs (AMD EPYC).", "r²SCAN+rVV10 single point (11 atoms, 128 k-points): 21 s on 4 vCPUs (AMD EPYC).", "Together these used 2.7 vCPU-minutes."]}}